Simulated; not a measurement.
{"formula": "Cs2KPb2Cl7", "space_group": "I4/mmm", "property": "refractive index and optical absorption", "method": {"name": "r²SCAN with spin–orbit coupling, by independent particles, with the shift that would give HSE06's gap without the coupling, and without excitons, local fields or phonons", "program": "dft", "known_error": "In our tests it missed 15 measured gaps of compounds of Tl, Pb or Bi by 0.4 eV on average, mostly too low, and eight refractive indices were 4% too high."}, "notes": ["Each transition is smeared by 0.1 eV, which limits how well an onset is placed.", "If this is a halide perovskite, its gap with the coupling is far too narrow: in our tests by 0.5 eV with germanium, and in static cubic cells by 1.1 to 2.1 with tin and 1.5 with lead.", "The remaining notes are on the crystal's structure and ground state.", "Without spin–orbit coupling, the gap in r²SCAN+rVV10 of a halide of Tl or Pb is typically about 10% too narrow.", "With spin–orbit coupling a gap in r²SCAN+rVV10 is usually too narrow, so it needn't be nearer the real one than the gap without."], "structure": {"cell": {"a": 5.583, "c": 28.037}, "sites": [["Cs", "4e", 0, 0, 0.1787], ["K", "2a", 0, 0, 0], ["Pb", "4e", 0, 0, 0.3997], ["Cl", "2b", 0, 0, 0.5], ["Cl", "4e", 0, 0, 0.2985], ["Cl", "8g", 0, 0.5, 0.091]], "relaxed_in": "r²SCAN+rVV10", "starting_structure": "a calculated one from the Alexandria database"}, "values": {"refractive_index_at_long_wavelengths": 1.87, "electronic_permittivity": 3.49, "refractive_index_at_589_nm": 2.06, "refractive_index_at_589_nm_by_polarisation": {"across c": 2.1, "along c": 1.95}, "birefringence_at_long_wavelengths": 0.032, "birefringence_at_589_nm": 0.15, "abbe_number": null, "onset_of_direct_absorption_at_1_per_μm_eV": 2.19, "onset_above_band_gap_eV": 0.0, "onset_of_direct_absorption_at_10_per_μm_eV": 3.51, "direct_absorption_at_589_nm_per_μm": 0, "efficiency_of_an_ideal_solar_cell_0.5_μm_thick_by_direct_absorption_percent": 18.0}, "ground_state": {"method": "r²SCAN+rVV10", "program": "dft", "energy_above_hull_meV_per_atom": 73, "magnetic_order": "none"}, "notes_on_the_results": {"notes": ["Every transition is moved up by 0.35 eV, which without the coupling would make the least direct gap 3.22 eV, as in HSE06. The coupling narrows r²SCAN's least direct gap by 1.03 eV, to 1.83 eV, which the shift makes 2.19 eV. It narrows r²SCAN's band gap by 1.03 eV, and the same change turns the 3.22 eV in HSE06 into 2.19 eV.", "Some polarisation reaches 1 per μm at 2.19 eV, and at 2.49 eV all of them do, a spread of 0.31 eV. By axis, it is first reached at 2.19 eV across c and 2.49 eV along c.", "Up to 9 eV, the mean ε₂, smoothed by 0.1 eV, has peaks of 1.8 at 3.8 eV, 3.0 at 5.3 eV, 2.2 at 6.7 eV and 2.2 at 8.1 eV.", "The mean index rises by 0.0463 from 656 to 486 nm, for an Abbe number of 22.9, which doesn't count, since the crystal absorbs at or near those wavelengths.", "Sunlight (AM1.5G) offers 10.9 mA/cm² above the band gap of 2.19 eV, of which a film 500 nm thick on a mirror, with no reflection at its front, absorbs 10.4. With only the radiative loss of a perfect absorber with that gap, a film's efficiency would be 18.0%.", "Without the coupling, by the same functional and shift, absorption would reach 1 per μm at 3.22 eV, which is at its band gap of 3.22 eV; the spread between polarisations would be 0.54 eV; the index at 589 nm would be 1.90; the Abbe number would be 13.7; a film's efficiency would be 2.7%."]}, "run_times": {"this_property": ["r²SCAN single point, 2 runs (12 atoms): 10 s (25 k-points) and 18 s (100 k-points) on 4 vCPUs (Intel Xeon).", "r²SCAN single point with band energies, 2 runs (12 atoms, 25 k-points): 10 s (bands at 7 k-points) and 19 s (bands at 29 k-points) on 4 vCPUs (Intel Xeon).", "HSE06 single point with band energies (12 atoms, 25 k-points, bands at 2 k-points): 11 s on 16 vCPUs (Intel Xeon).", "r²SCAN+SOC single point with band energies (12 atoms, 25 k-points, with a search for the band edges over many further k-points): 9 s on 16 vCPUs (Intel Xeon).", "r²SCAN+SOC single point with independent-particle optics (12 atoms, 49 k-points, 3,136-point k-mesh for the optics, 254 bands): 10 min on 16 vCPUs (Intel Xeon).", "r²SCAN single point with independent-particle optics (12 atoms, 49 k-points, 3,136-point k-mesh for the optics, 127 bands): 59 s on 16 vCPUs (Intel Xeon).", "r²SCAN single point with independent-particle optics (12 atoms, 49 k-points, 127 bands, k·p interpolation between the k-points): 61 s on 4 vCPUs (Intel Xeon).", "Together these used 3.2 vCPU-hours."]}}